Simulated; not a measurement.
{"material": "amorphous Ta₂O₅", "defect": "interstitial Ni", "method": "These results are calculated by density functional theory, in the hybrid HSE06 unless a key names another functional. The film is modelled by 6 periodic cells, with no surface, which were chosen from 8 for a low energy and a wide gap. First the learned potential PET-MAD-S 1.6 quenched them from the melt at about 70 K/ps, with springs to keep hot anions from pairing. r²SCAN then aged each by keeping whichever of over 100 local disturbances lowered it, and r²SCAN+rVV10 relaxed it to zero stress. Plain r²SCAN then relaxed its atoms once more. Each site is a random hollow of a cell. The film only relaxes about the defect, and isn't melted or annealed with it, so an impurity that was there during growth may be bonded otherwise. The search can move the defect by a bond or more, and to another place at each charge. Our plane-wave PAW DFT code relaxed each charge at fixed volume and spin, first in r²SCAN (500 eV) from distorted starts and from the neighbouring charges' structures, and then in HSE06 (450 eV) from the best of those, and at some sites also from the bond that two holes make in the cell with nothing added, at Γ. Spin–orbit coupling and zero-point motion are left out. Charged cells have Kumagai and Oba's correction, and vertical levels that of Gake et al., both in our own code, with the film's dielectric constants from perturbation theory in r²SCAN, at Γ in one to three of its cells. A carrier that is trapped away from the defect gets a point charge of its own, even in a neutral cell. Where such a neutral has one pair and no spin, the defect's point charge is shifted by the dipole of the ions' moves. With a distant carrier the correction is rough, and can be off by more than the error stated below.", "known_error": "In our tests, mostly on vacancies, H and main-group guests in oxides and nitrides, a site's thermodynamic level in HSE06 moved by 0.05 eV in VASP at the same structures (root mean square), by 0.2 in a cell four times as large, and by 0.2 with 60% more starts, which moved a mean of six sites by 0.1. Most hardly moved, and a few by 1 eV or more. Those starts moved HSE06's vertical levels by 0.4 eV, and formation energies in both HSE06 and r²SCAN by 0.2, apart from two sites in Si₃N₄. Where we compared them, HSE06's gaps of such cells lay from about 1.5 eV under measured ones (SiO₂ and AlN) to about 1 over (Nb₂O₅), so whether a level near an edge is in a real film's gap isn't settled.", "check_against_measurements": "In HSE06, eleven vertical levels in amorphous oxides were 0.9 eV from measured absorption, photoemission and detrapping energies (root mean square), which misses our bar of 0.6, though an absorption also has the attraction that these leave out. The error in a change was 1.2 eV, against 2.1 for predicting none. HSE06's thermodynamic levels in two silicate glasses failed against redox potentials in melts: under 80% of pairs were in order, and changes were worse than predicting none. A melt compensates each charge and these cells don't, and the errors follow the defect's charge, by about 1 eV for each unit.", "definitions": "A level is the Fermi level at which two relaxed charges are equal in energy, whatever barrier lies between them. A vertical level keeps the atoms of its first charge, and has no attraction between electron and hole. Each method's edges are its own highest filled and lowest empty levels of the same cell with nothing added. They can be tail states, and they and the film's own traps can lie on the miscoordinated atoms that a fast quench leaves. U is the level at which a charge gains an electron less that at which it loses one. It is given only at sites where every carrier is on or beside the defect, and the spin on the Ni changes in both steps with no bond between anions made or broken, so its mean needn't be the difference of the mean levels. A carrier counts as spread if under about half of it lies in a sphere of 15 atoms' volume. So small a cell can't hold a shallow, hydrogen-like state. A state with no unpaired electron is spin-restricted. Each method has its own state of each charge, which is the lowest that it found before any correction, except that one with a spread carrier has to be 0.7 eV lower to count, and one with a carrier trapped elsewhere 0.5 eV. Charges that weren't tried can be lower, as the film itself can trap further carriers. A bond is any contact within 0.45 Å of the covalent radii's sum that no third atom bridges at over 80°. But two cations, or two anions, that have two N or O neighbours in common count as bonded only if they share a filled orbital near the gap. Formation energies have the Fermi level at the method's own valence edge, and exchange atoms with fcc Ni. They leave out what the glass itself gained, where undoing the defect shows a gain. If the Ni held all the change, its formal valence would be the charge. An atom's spin or share is that in its Voronoi cell. Where a state lists contacts between the film's cations, two that have an N or O neighbour in common appear only if they share a filled orbital near the gap. A real bond can be missing from that list.", "charges_tried": ["+4", "+3", "+2", "+1", "0"], "site": "2 of 6", "place_angstrom": [1.94, 1.1, 3.55], "the_host_cells_atoms_by_number_of_bonds_in_r2scan": {"O": {"2": 39, "3": 36}, "Ta": {"5": 3, "6": 19, "7": 7, "8": 1}}, "structure_before_relaxing_made_from_the_r2scan_host": {"lattice_angstrom": [[10.972, 0.326, 0.178], [0.326, 10.692, 0.306], [0.178, 0.302, 11.403]], "positions_angstrom": {"O1": [9.12, 1.11, 5.41], "O2": [6.64, 9.66, 9.04], "O3": [6.94, 6.23, 7.43], "O4": [2.41, 11.3, 6.2], "O5": [-0.69, 6.85, 5.86], "O6": [0.71, 10.57, 8.87], "O7": [4.7, 2.61, 10.35], "O8": [5.0, 7.22, 8.99], "O9": [5.05, 10.96, 4.93], "O10": [4.13, 5.21, 5.41], "O11": [1.78, 2.2, 9.85], "O12": [7.24, 2.14, 0.61], "O13": [6.12, 8.64, 3.87], "O14": [2.3, 6.56, 7.61], "O15": [3.1, 6.68, 10.69], "O16": [1.21, -0.17, 0.06], "O17": [9.2, 5.9, 4.28], "O18": [11.85, 8.94, 10.78], "O19": [10.72, 2.73, 11.84], "O20": [6.11, 3.66, 3.48], "O21": [3.36, 7.73, 4.37], "O22": [10.75, 1.38, 3.61], "O23": [0.74, 7.41, 3.54], "O24": [1.09, 4.45, 0.43], "O25": [10.9, 8.22, 8.24], "O26": [6.83, 5.93, 4.72], "O27": [7.34, 10.65, 6.46], "O28": [9.76, 2.86, 9.66], "O29": [2.49, 4.42, 9.53], "O30": [5.36, 8.13, 11.57], "O31": [5.08, 6.54, 2.51], "O32": [4.83, 9.87, 7.11], "O33": [9.37, 0.71, 1.64], "O34": [8.5, 4.32, 6.14], "O35": [7.92, 8.31, 6.05], "O36": [9.06, 9.84, 4.25], "O37": [0.17, 4.16, 8.31], "O38": [1.68, 2.04, 1.8], "O39": [10.62, 2.53, 6.91], "O40": [9.73, 5.13, 11.0], "O41": [7.64, 4.14, 8.94], "O42": [5.32, 7.67, 6.09], "O43": [-1.21, 10.54, 10.7], "O44": [2.3, 7.06, 1.43], "O45": [9.37, 5.84, 7.84], "O46": [1.03, 5.11, 5.94], "O47": [9.27, 8.24, 10.52], "O48": [0.05, 4.51, 2.79], "O49": [8.17, 2.11, 7.61], "O50": [3.13, 0.96, 8.37], "O51": [4.05, 9.06, 2.14], "O52": [7.53, 6.54, 10.31], "O53": [1.52, 9.93, 2.88], "O54": [2.13, 5.14, 3.78], "O55": [3.35, 3.11, 3.4], "O56": [2.87, 3.1, 7.06], "O57": [10.34, 6.9, 1.13], "O58": [4.72, 1.64, 1.7], "O59": [1.23, 2.74, 4.7], "O60": [5.44, 5.37, 10.97], "O61": [3.26, 9.29, 9.56], "O62": [6.61, 10.23, 1.36], "O63": [3.38, 4.55, 1.39], "O64": [5.05, 10.72, 10.9], "O65": [4.38, 2.5, 5.35], "O66": [4.72, 4.62, 8.47], "O67": [7.19, 1.25, 9.94], "O68": [7.52, 7.62, 1.45], "O69": [7.94, 5.13, 1.75], "O70": [11.21, 10.17, 6.13], "O71": [0.66, 6.06, 9.71], "O72": [6.82, 1.14, 3.43], "O73": [8.72, 3.01, 3.49], "O74": [9.09, 10.19, 8.16], "O75": [5.35, 1.66, 7.69], "Ta76": [2.46, 8.34, 2.86], "Ta77": [4.45, 6.31, 12.17], "Ta78": [7.82, 4.61, 3.48], "Ta79": [5.12, 9.08, 9.89], "Ta80": [0.24, 5.82, 4.24], "Ta81": [0.33, 6.09, 7.58], "Ta82": [2.77, 3.79, 5.21], "Ta83": [5.98, 8.61, 1.94], "Ta84": [0.95, 6.64, -0.04], "Ta85": [8.39, 6.34, 6.15], "Ta86": [1.78, 3.88, 2.24], "Ta87": [0.42, 0.71, 1.55], "Ta88": [5.6, 1.16, 0.05], "Ta89": [11.29, 4.23, 10.46], "Ta90": [8.83, 1.56, -0.27], "Ta91": [9.37, 9.85, 6.15], "Ta92": [8.78, 6.74, 11.74], "Ta93": [8.68, 1.03, 3.46], "Ta94": [0.26, 1.14, 5.36], "Ta95": [10.26, 9.46, 9.58], "Ta96": [5.11, 2.06, 3.51], "Ta97": [3.45, 2.87, 8.94], "Ta98": [7.32, 11.47, 8.37], "Ta99": [3.45, 6.04, 8.92], "Ta100": [6.5, 5.53, 9.11], "Ta101": [6.09, 9.38, 5.7], "Ta102": [3.84, 0.93, 6.44], "Ta103": [4.97, 6.63, 4.59], "Ta104": [2.15, 10.82, 9.91], "Ta105": [9.28, 3.69, 7.79], "Ni106": [1.94, 1.1, 3.55]}}, "gap_in_hse06_ev": 4.84, "gap_in_r2scan_ev": 3.73, "levels": [{"charges": "+4/+3", "above_valence_edge_in_hse06_ev": 1.89, "below_conduction_edge_in_hse06_ev": 2.96, "above_valence_edge_in_r2scan_ev": 0.46, "notes_on_hse06": ["Here a carrier lies mainly on the film's atoms beyond the defect's first neighbours at charge +4, in a trap that the film has anyway or that the defect made."]}, {"charges": "+3/+2", "above_valence_edge_in_hse06_ev": 0.42, "below_conduction_edge_in_hse06_ev": 4.43, "above_valence_edge_in_r2scan_ev": 0.17, "notes_on_hse06": ["Here the spin changes on the atoms beside the Ni, and hardly on the Ni itself."]}, {"charges": "+2/+1", "above_valence_edge_in_hse06_ev": 2.92, "below_conduction_edge_in_hse06_ev": 1.93, "above_valence_edge_in_r2scan_ev": 2.13}, {"charges": "+1/0", "above_valence_edge_in_hse06_ev": 4.65, "below_conduction_edge_in_hse06_ev": 0.2, "above_valence_edge_in_r2scan_ev": 3.32}, {"charges": "+4/+2", "above_valence_edge_in_hse06_ev": 1.15, "below_conduction_edge_in_hse06_ev": 3.69, "above_valence_edge_in_r2scan_ev": 0.32, "notes_on_hse06": ["Here a carrier lies mainly on the film's atoms beyond the defect's first neighbours at charge +4, in a trap that the film has anyway or that the defect made."]}], "vertical_levels": [{"from_charge": "+3", "to_charge": "+2", "above_valence_edge_in_hse06_ev": 1.92, "below_conduction_edge_in_hse06_ev": 2.92}, {"from_charge": "+2", "to_charge": "+1", "above_valence_edge_in_hse06_ev": 4.38, "below_conduction_edge_in_hse06_ev": 0.47}, {"from_charge": "+1", "to_charge": "+2", "above_valence_edge_in_hse06_ev": 1.56, "below_conduction_edge_in_hse06_ev": 3.29}, {"from_charge": "0", "to_charge": "+1", "above_valence_edge_in_hse06_ev": 3.35, "below_conduction_edge_in_hse06_ev": 1.49}], "u_by_charge_in_hse06_ev": {"+1": 1.73}, "states_in_hse06": [{"charge": "+4", "unpaired_electrons": 2, "carriers": "some trapped elsewhere in the film", "lowest_of_the_charges_tried_at_fermi_levels": "below 1.15 eV", "formation_energy_in_r2scan_ev": -4.12, "correction_included_in_hse06_ev": 1.68, "bonds_of_the_added_Ni": "O at 1.99, O at 2.01, O at 2.04, O at 2.04, O at 2.24 Å", "new_bonds_between_anions": ["O40–O71 at 1.44 Å"], "atoms_with_most_spin": [{"atom": "Ni106", "spin": 1.76}], "trapped_pairs": [{"what": "two holes, in a new bond", "mainly_on": [{"atom": "O40", "from_the_added_atom_angstrom": 6.5, "bonds": "O at 1.44, Ta at 2.08, Ta at 2.39 Å"}, {"atom": "O71", "from_the_added_atom_angstrom": 6.6, "bonds": "O at 1.44, Ta at 2.11, Ta at 2.19, Ta at 2.47 Å"}]}], "other_minima": [{"uncorrected_energy_over_this_in_hse06_ev": 0.92, "unpaired_electrons": 2, "carriers": "on or beside the defect"}, {"uncorrected_energy_over_this_in_hse06_ev": 1.22, "unpaired_electrons": 4}, {"uncorrected_energy_over_this_in_hse06_ev": 1.22, "unpaired_electrons": 2}, {"uncorrected_energy_over_this_in_hse06_ev": 1.87, "unpaired_electrons": 2, "carriers": "on or beside the defect"}], "unpaired_electrons_tried_in_either_method": [0, 2, 4], "starts": {"HSE06": 6, "r²SCAN": 35}, "largest_force_ev_per_angstrom": 0.019, "relaxed_positions_of_atoms_that_moved_over_0.15_angstrom": {"O2": [6.57, 9.81, 9.2], "O14": [2.18, 6.52, 7.85], "O16": [1.42, -0.18, 0.09], "O18": [11.82, 8.76, 10.83], "O20": [6.08, 3.69, 3.33], "O38": [1.78, 1.86, 1.76], "O40": [10.08, 5.48, 10.62], "O43": [-1.05, 10.63, 10.68], "O47": [9.21, 8.42, 10.63], "O51": [3.92, 9.26, 2.19], "O53": [1.37, 9.85, 2.85], "O58": [4.65, 1.5, 1.68], "O64": [4.76, 10.75, 11.05], "O68": [7.45, 7.71, 1.54], "O69": [8.05, 5.14, 1.62], "O71": [0.25, 5.88, 9.94], "Ta76": [2.35, 8.28, 2.99], "Ta83": [5.84, 8.65, 1.99], "Ta84": [0.93, 6.6, 0.17], "Ta89": [11.57, 4.05, 10.35], "Ta92": [8.69, 6.99, 11.83], "Ta97": [3.59, 2.86, 8.87], "Ni106": [3.19, 0.31, 1.0]}}, {"charge": "+3", "unpaired_electrons": 3, "carriers": "on or beside the defect", "formation_energy_in_r2scan_ev": -3.66, "correction_included_in_hse06_ev": 1.22, "bonds_of_the_added_Ni": "O at 1.86, O at 2.00, O at 2.00, O at 2.01 Å", "atoms_with_most_spin": [{"atom": "Ni106", "spin": 1.84}, {"atom": "O51", "spin": 0.86, "from_the_added_atom_angstrom": 1.9, "bonds": "Ni at 1.86, Ta at 2.29, Ta at 2.32 Å"}], "other_minima": [{"uncorrected_energy_over_this_in_hse06_ev": -0.28, "unpaired_electrons": 3, "carriers": "some trapped elsewhere in the film"}, {"uncorrected_energy_over_this_in_hse06_ev": 0.0, "unpaired_electrons": 1}, {"uncorrected_energy_over_this_in_hse06_ev": 1.41, "unpaired_electrons": 1, "carriers": "some trapped elsewhere in the film"}, {"uncorrected_energy_over_this_in_hse06_ev": 1.92, "unpaired_electrons": 1}, {"uncorrected_energy_over_this_in_hse06_ev": 3.22, "unpaired_electrons": 3, "carriers": "some trapped elsewhere in the film"}], "unpaired_electrons_tried_in_either_method": [1, 3], "starts": {"HSE06": 6, "r²SCAN": 37}, "largest_force_ev_per_angstrom": 0.023, "relaxed_positions_of_atoms_that_moved_over_0.15_angstrom": {"O2": [6.52, 9.8, 9.17], "O16": [1.46, -0.13, 0.12], "O23": [0.58, 7.36, 3.62], "O51": [3.99, 9.25, 2.13], "O58": [4.62, 1.43, 1.69], "O64": [4.79, 10.74, 11.07], "O68": [7.71, 7.66, 1.51], "Ta76": [2.16, 8.19, 3.02], "Ta80": [0.17, 5.66, 4.28], "Ta83": [6.18, 8.51, 1.92], "Ta92": [8.89, 6.65, 11.72], "Ni106": [3.22, 0.17, 1.02]}}, {"charge": "+2", "unpaired_electrons": 2, "carriers": "on or beside the defect", "lowest_of_the_charges_tried_at_fermi_levels": "above 1.15 eV and below 2.92 eV", "formation_energy_in_r2scan_ev": -3.48, "correction_included_in_hse06_ev": 0.67, "bonds_of_the_added_Ni": "O at 1.96, O at 2.02, O at 2.03, O at 2.03 Å", "atoms_with_most_spin": [{"atom": "Ni106", "spin": 1.76}], "other_minima": [{"uncorrected_energy_over_this_in_hse06_ev": 0.28, "unpaired_electrons": 2}], "unpaired_electrons_tried_in_either_method": [0, 2], "starts": {"HSE06": 3, "r²SCAN": 21}, "largest_force_ev_per_angstrom": 0.013, "relaxed_positions_of_atoms_that_moved_over_0.15_angstrom": {"O2": [6.53, 9.79, 9.16], "O16": [1.43, -0.14, 0.1], "O51": [3.97, 9.2, 2.17], "O58": [4.64, 1.47, 1.68], "O64": [4.8, 10.75, 11.04], "Ni106": [3.22, 0.21, 0.99]}}, {"charge": "+1", "unpaired_electrons": 1, "carriers": "on or beside the defect", "lowest_of_the_charges_tried_at_fermi_levels": "above 2.92 eV and below 4.65 eV", "formation_energy_in_r2scan_ev": -1.35, "correction_included_in_hse06_ev": 0.27, "bonds_of_the_added_Ni": "O at 1.92, O at 1.98, O at 2.11 Å", "atoms_with_most_spin": [{"atom": "Ni106", "spin": 0.98}], "other_minima": [{"uncorrected_energy_over_this_in_hse06_ev": 0.25, "unpaired_electrons": 1}], "unpaired_electrons_tried_in_either_method": [1, 3], "starts": {"HSE06": 3, "r²SCAN": 17}, "largest_force_ev_per_angstrom": 0.044, "relaxed_positions_of_atoms_that_moved_over_0.15_angstrom": {"O1": [9.23, 0.98, 5.45], "O5": [-0.77, 7.01, 5.91], "O23": [0.82, 7.48, 3.76], "O53": [1.42, 9.85, 2.68], "O70": [11.31, 10.05, 6.08], "O75": [5.43, 1.58, 7.59], "Ta91": [9.4, 9.68, 6.14], "Ni106": [1.42, -2.11, 4.99]}}, {"charge": "0", "unpaired_electrons": 0, "carriers": "on or beside the defect", "lowest_of_the_charges_tried_at_fermi_levels": "above 4.65 eV", "formation_energy_in_r2scan_ev": 1.96, "bonds_of_the_added_Ni": "O at 1.88, O at 1.89, Ta at 2.43 Å", "other_minima": [{"uncorrected_energy_over_this_in_hse06_ev": 0.06, "unpaired_electrons": 0}], "unpaired_electrons_tried_in_either_method": [0, 2], "starts": {"HSE06": 2, "r²SCAN": 18}, "largest_force_ev_per_angstrom": 0.041, "relaxed_positions_of_atoms_that_moved_over_0.15_angstrom": {"O1": [9.28, 0.95, 5.46], "O16": [1.22, -0.02, -0.08], "O23": [0.64, 7.28, 3.42], "O51": [3.97, 9.09, 2.27], "O53": [1.2, 9.75, 2.48], "O70": [11.4, 10.03, 6.02], "O75": [5.5, 1.57, 7.57], "Ta76": [2.33, 8.37, 2.93], "Ta91": [9.5, 9.66, 6.14], "Ni106": [1.64, -1.96, 5.0]}}]}